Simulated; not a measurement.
{"formula": "ScGa5", "space_group": "Cmmm", "property": "Bader charges", "method": {"name": "r²SCAN, with Bader's analysis of the density", "program": "our DFT code", "known_error": "In our tests on over 100 crystals, our DFT code's and VASP's mean charges of an element differed by 0.01 e in the median, and by about 0.3 e at most, in perchlorates, where our DFT code's match a calculation with all the electrons."}, "notes": ["Sites are numbered by element in the order of the structure's list, and are given only where an element's atoms differ by 0.05 e or more.", "A Bader charge is not an oxidation state: in a salt it's usually smaller, and in an alloy it also counts how the atoms share the space.", "Our own script averages the atoms' charges, and gives any maximum of the density on a bond between two like atoms of a non-metal or metalloid to those atoms.", "Electrons between the atoms, as in an electride, count as an atom's unless the density has a maximum there."], "structure": {"cell": {"a": 4.112, "b": 12.999, "c": 3.885}, "sites": [["Sc", "2a", 0, 0, 0], ["Ga", "2c", 0.5, 0, 0.5], ["Ga", "4i", 0, 0.3387, 0], ["Ga", "4j", 0, 0.1736, 0.5]], "relaxed_in": "r²SCAN", "starting_structure": "a calculated one from the Alexandria database"}, "values": {"mean_charges_e": {"Sc": 1.41, "Ga": -0.28}, "charges_of_unlike_sites_e": {"Ga1": -0.57, "Ga2": -0.18, "Ga3": -0.24}, "mean_basin_volumes_Å3": {"Sc": 11.5, "Ga": 18.5}}, "ground_state": {"method": "r²SCAN", "program": "our DFT code", "energy_above_hull_meV_per_atom": 127, "magnetic_order": "none"}, "run_times": {"this_property": ["Our DFT code, r²SCAN single point with Bader charges (6 atoms, 864 k-points): 30 s on 4 vCPUs (Intel Xeon)."]}}